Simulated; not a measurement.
{"formula": "ScGeTaO6", "space_group": "P4_2nm", "property": "band gap", "method": {"name": "HSE06, without phonons or spin–orbit coupling, but for the values that name the coupling", "program": "dft"}, "notes": ["The change that spin–orbit coupling makes to the gap is from HSE06 made self-consistent with it."], "values": {"band_gap_eV": 4.06, "gap_type": "direct", "valence_top_at": "Γ", "conduction_bottom_at": "Γ", "least_direct_gap_eV": 4.06, "band_gap_with_spin_orbit_eV": 4.06, "least_direct_gap_with_spin_orbit_eV": 4.06}, "structure": {"cell": {"a": 4.649, "c": 9.135}, "sites": [["Sc", "2a", 0, 0, 0], ["Ge", "2a", 0, 0, 0.3303], ["Ta", "2a", 0, 0, 0.6673], ["O", "4c", 0.1836, 0.1836, 0.4898], ["O", "4c", 0.1962, 0.1962, 0.178], ["O", "4c", 0.208, 0.208, 0.8192]], "relaxed_in": "r²SCAN", "starting_structure": "a calculated one from the Alexandria database"}, "ground_state": {"method": "r²SCAN", "program": "dft", "energy_above_hull_meV_per_atom": 57, "band_gap_eV": 2.91, "band_gap_with_spin_orbit_eV": 2.91, "magnetic_order": "none"}, "notes_on_the_results": {"on_the_method": {"known_error": "In our tests on 35 oxides of early transition metals to which it gave over 4 eV, HSE06's gap was always wider than the measured one, mostly an edge of absorption, by 1.0 eV on average."}}, "run_times": {"this_property": ["HSE06 single point with band energies (18 atoms, 75 k-points, bands at 2 k-points): 30 s on 16 vCPUs (AMD EPYC).", "HSE06 single point (18 atoms, 18 k-points): 12 s on 16 vCPUs (AMD EPYC).", "HSE06+SOC single point (18 atoms, 18 k-points): 62 s on 16 vCPUs (AMD EPYC).", "Together these used 28 vCPU-minutes."]}}